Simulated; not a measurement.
{"formula": "C28H38Br2Cu2N2P2PtS2", "space_group": "P-1", "property": "orbital make-up of the electronic states", "method": {"name": "r²SCAN+rVV10, with Löwdin's projections of the states", "program": "our DFT code", "known_error": "In our tests on 61 crystals, our DFT code and VASP agreed within 0.05 eV on a centre and 1 point on a share nine times in ten, but another choice of orbitals often changes a share by 10 to 60% of itself, and typically moves a centre by 0.1 eV, or by 0.3 for an early metal's d and 0.7 for a metal's p."}, "notes": ["Our DFT code projects the states on free atoms' orbitals, made orthogonal by Löwdin's method, and our own script averages over energy, so counts and shares are approximate.", "A shell's centre is the mean energy of the middle 80% of its filled states, over all its element's atoms, and its marks are the means around their 10% and 90% points. Its count includes its share of the bonds, so a formally empty shell has one too.", "What a shell has below the lowest energy that is counted, as in the 2s bands of N, O and F, is left out, so its count can be short.", "Energies are from the valence-band top, and states are counted down to −12 eV. A shell may have gaps between its marks, so its centre is a mean and needn't be a level. Weight in a distant band can pull a mark far out, and the centre too.", "The shares of the highest filled and the lowest empty state are means over any states that are degenerate with them. Those within 0.3 eV can differ, since a flatter band nearby can outweigh that state.", "The rest of the states lies in shells that aren't named, such as most elements' outer s, or in no orbital, as between the atoms. Most metals' empty p shells aren't projected on, so their neighbours' counts and shares take in part of that weight.", "These states are calculated without spin–orbit coupling, which would split Br 4p and Pt 5d.", "The remaining notes are on the crystal's structure and ground state.", "r²SCAN binds monovalent Cu in halides too weakly against divalent Cu and the metal, by 0.3 to 0.5 eV for each Cu atom in our tests against measurement. So it makes the real CuCl, CuBr and CuI unstable, and halides with less Cu too stable.", "r²SCAN+rVV10 puts Cu's and Ag's filled d levels too high, so such a compound's gap is typically 0.6 to 1.1 eV too narrow, and can close."], "values": {"filled_shells": {"N 2p": {"electrons_per_atom": 3.5, "centre_eV": -4.29, "lower_mark_eV": -5.8, "upper_mark_eV": -3.7}, "H 1s": {"electrons_per_atom": 0.6, "centre_eV": -6.05, "lower_mark_eV": -8.8, "upper_mark_eV": -3.9}, "Pt 5d": {"electrons_per_atom": 8.7, "centre_eV": -2.9, "lower_mark_eV": -6.5, "upper_mark_eV": -1.1}, "Cu 3d": {"electrons_per_atom": 9.7, "centre_eV": -1.37, "lower_mark_eV": -3.2, "upper_mark_eV": -0.4}, "C 2p": {"electrons_per_atom": 3.0, "centre_eV": -5.46, "lower_mark_eV": -8.7, "upper_mark_eV": -2.2}, "P 3p": {"electrons_per_atom": 2.4, "centre_eV": -4.48, "lower_mark_eV": -6.9, "upper_mark_eV": -1.7}, "S 3p": {"electrons_per_atom": 3.8, "centre_eV": -3.24, "lower_mark_eV": -6.8, "upper_mark_eV": -0.5}, "Br 4p": {"electrons_per_atom": 5.6, "centre_eV": -2.8, "lower_mark_eV": -4.3, "upper_mark_eV": -0.7}}, "shares_within_0.3_eV_of_the_valence_band_top_percent": {"C 2p": 33, "Cu 3d": 32, "S 3p": 13, "Br 4p": 10, "Pt 5d": 8, "H 1s": 1, "P 3p": 1, "the rest": 2}, "shares_within_0.3_eV_of_the_conduction_band_bottom_percent": {"C 2p": 66, "Cu 3d": 6, "S 3p": 3, "P 3p": 3, "Br 4p": 2, "H 1s": 2, "the rest": 17}, "shares_of_the_highest_filled_state_percent": {"C 2p": 35, "Cu 3d": 28, "S 3p": 15, "Pt 5d": 11, "Br 4p": 7, "H 1s": 1, "the rest": 3}, "shares_of_the_lowest_empty_state_percent": {"C 2p": 59, "Cu 3d": 8, "P 3p": 5, "H 1s": 3, "S 3p": 2, "Br 4p": 1, "the rest": 22}}, "structure": {"cell": {"a": 9.076, "b": 9.545, "c": 9.897, "alpha": 78.07, "beta": 82.98, "gamma": 89.43}, "sites": [["N", "2i", 0.0352, 0.7244, 0.4601], ["H", "2i", 0.0284, 0.354, 0.0775], ["H", "2i", 0.0381, 0.601, 0.1897], ["H", "2i", 0.0866, 0.6594, 0.7593], ["H", "2i", 0.1159, 0.4676, 0.3142], ["H", "2i", 0.1186, 0.1532, 0.3645], ["H", "2i", 0.159, 0.9854, 0.317], ["H", "2i", 0.1642, 0.0743, 0.6363], ["H", "2i", 0.1649, 0.686, 0.9081], ["H", "2i", 0.1729, 0.9035, 0.5884], ["H", "2i", 0.2201, 0.373, 0.6029], ["H", "2i", 0.2267, 0.6171, 0.2157], ["H", "2i", 0.2309, 0.1452, 0.2043], ["H", "2i", 0.2825, 0.9401, 0.7151], ["H", "2i", 0.3356, 0.8387, 0.4021], ["H", "2i", 0.3393, 0.5942, 0.466], ["H", "2i", 0.41, 0.4378, 0.9613], ["H", "2i", 0.4731, 0.3364, 0.1751], ["H", "2i", 0.4908, 0.7558, 0.3223], ["H", "2i", 0.4978, 0.9409, 0.3262], ["Pt", "1a", 0, 0, 0], ["Cu", "2i", 0.3561, 0.0922, 0.9561], ["C", "2i", 0.0661, 0.7015, 0.8543], ["C", "2i", 0.0709, 0.6618, 0.3737], ["C", "2i", 0.1159, 0.5817, 0.2671], ["C", "2i", 0.1361, 0.0979, 0.2779], ["C", "2i", 0.1514, 0.1513, 0.9142], ["C", "2i", 0.1765, 0.9596, 0.6736], ["C", "2i", 0.2396, 0.2562, 0.8693], ["C", "2i", 0.2851, 0.4377, 0.6525], ["C", "2i", 0.3041, 0.3899, 0.793], ["C", "2i", 0.3532, 0.5628, 0.5749], ["C", "2i", 0.3939, 0.4733, 0.853], ["C", "2i", 0.4419, 0.6452, 0.6355], ["C", "2i", 0.4563, 0.836, 0.3831], ["C", "2i", 0.461, 0.5987, 0.776], ["P", "2i", 0.0286, 0.8915, 0.8103], ["S", "2i", 0.4656, 0.1967, 0.4551], ["Br", "2i", 0.3913, 0.8392, 0.0283]], "relaxed_in": "r²SCAN+rVV10", "starting_structure": "a measured one from the Crystallography Open Database"}, "ground_state": {"method": "r²SCAN+rVV10", "program": "our DFT code", "energy_above_hull_meV_per_atom": 207, "magnetic_order": "none"}, "notes_on_the_results": {"notes": ["The remaining notes are on the crystal's structure and ground state.", "The crystal's relaxation began in space group P1 with 77 atoms in the primitive cell, and ended within 0.03 Å of the higher symmetry of space group P-1."]}, "run_times": {"this_property": ["Our DFT code, r²SCAN+rVV10 single point with density of states (77 atoms, 3×3×3 k-mesh, 6×6×6 k-mesh for the density of states): 7.5 min on 16 vCPUs (AMD EPYC)."]}}